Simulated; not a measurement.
{"formula": "In2S3", "space_group": "R-3c", "property": "point defect", "of": {"defect": "interstitial In"}, "method": {"name": "r²SCAN supercell at one k-point, searched from several starting structures in PBEsol, corrected for its size, and set against HSE06's band edges", "program": "VASP 6.6.1, with our DFT code for the band edges and the permittivity, and pydefect 0.10.1 for the correction", "known_error": "This sort of defect wasn't checked systematically, but donors' levels deeper than 0.1 eV were 0.4 eV from measured ones on average, and anion vacancies' 0.6 eV; formation energies were 0.5 eV off for Schottky and Frenkel pairs, nearly all in halides, and a like calculation of neutral oxygen vacancies was 0.8 eV off."}, "notes": ["Charges from +3 to +1 were calculated, in a supercell of 50 atoms whose images lie 9.6 Å apart. There, at one mean-value k-point, away from Γ, VASP relaxed seven defect structures with PBEsol, and then, with r²SCAN, the best at each charge that the defect held. A relaxation stops, often at its first step in the second functional, once it is predicted to gain under 4 meV more in the first or 8 meV in the second, and that gain is counted. One that runs out of steps may have up to 50 meV left. The size correction (after Kumagai and Oba) uses a static permittivity of 17 to 22 by axis.", "Only the nearest neighbours are listed, so longer bonds may be left out.", "The remaining notes are on the crystal's structure and ground state.", "The measured crystal that matches it was made under high pressure, and may be only metastable at normal pressure.", "A real form can lie above another if it is made at high pressure or temperature. DFT can also misrank two forms, as r²SCAN puts rutile above anatase, and hcp Co above bcc."], "caution": "Some of these results are doubtful; see the notes after them.", "structure": {"cell": {"a": 6.6, "c": 17.729}, "sites": [["In", "12c", 0, 0, 0.1456], ["S", "18e", 0.2996, 0, 0.25]], "relaxed_in": "r²SCAN", "starting_structure": "a measured one from the Crystallography Open Database"}, "values": {"host_band_gap_eV": 1.39, "stable_charges": [3, 2, 1, 0], "further_charges_may_be_stable": true, "transition_levels": [{"charges": "+3/+2", "above_valence_band_eV": 1.35, "below_conduction_band_eV": 0.04, "kind": "shallow donor"}, {"charges": "+2/+1", "above_valence_band_eV": 1.37, "below_conduction_band_eV": 0.02, "kind": "shallow donor"}, {"charges": "+1/0", "above_valence_band_eV": 1.39, "below_conduction_band_eV": 0.0, "kind": "shallow donor"}], "formation_energy_with_fermi_level_at_valence_band_top_eV": {"+3": -3.52, "+2": -2.17, "+1": -0.8, "0": 0.59}, "formation_energy_with_fermi_level_in_mid_gap_eV": -1.44, "growth_for_these_energies": {"favours_the_defect": "most", "chemical_potentials_from_elements_at_0_K_eV": {"In": -0.66}, "in_equilibrium_with": ["solid In₁₁S₁₆ from the Materials Project"]}, "opposite_growth": {"chemical_potentials_from_elements_at_0_K_eV": {"In": -1.86}, "in_equilibrium_with": ["elemental S"], "adds_to_formation_energy_eV": 1.21}}, "ground_state": {"method": "r²SCAN", "program": "our DFT code", "energy_above_hull_meV_per_atom": 21, "magnetic_order": "none"}, "notes_on_the_results": {"notes": ["Aligned by the mean electrostatic potential, HSE06's valence-band top lies 0.36 eV below r²SCAN's, and its conduction-band bottom 0.02 eV above r²SCAN's, whose gap is 1.01 eV with the supercell's settings. Unless it is said below, a deep level stays put while those edges move, so its depth changes by that edge's shift.", "The level (+3/+2) is shallow: no deeper state of its electron was found by a search that began in PBEsol, and a hydrogen-like model with a calculated band mass of 0.12 free-electron masses binds it by roughly 0.041 eV. The level (+2/+1) is shallow: no deeper state of its electron was found by a search that began in PBEsol, and a hydrogen-like model with a calculated band mass of 0.12 free-electron masses binds it by roughly 0.018 eV. The level (+1/0) is shallow: no supercell had that charge, and a hydrogen-like model with a calculated band mass of 0.12 free-electron masses binds it by under 0.01 eV.", "At a charge of +3, it has 6 S at 2.64 Å and 2 In at 3.09 Å.", "From its element at 0 K, whatever else that would form, it costs 0.66 eV less.", "No run was made at a charge of 0, so a deeper state there isn't ruled out. No run was made at a negative charge, since the search stops where PBEsol shows no level of the defect's own for more electrons, so such a state isn't ruled out.", "With the Fermi level less than 1.18 eV above the valence-band top its energy is below zero, so it would form until it had pushed the Fermi level back.", "The remaining notes are on the crystal's structure and ground state.", "The crystal lies 21 meV per atom above another structure of this formula, a measured one (COD 4000813) in space group I4_1/amd.", "At its size, the gap in r²SCAN is typically 20 to 40% too narrow, by our tests, and can be under half the real one."]}, "run_times": {"this_property": ["Our DFT code, r²SCAN single point (10 atoms, 50 k-points): 3 s on 4 vCPUs (AMD EPYC 9R45).", "Our DFT code, HSE06 single point with band energies (10 atoms, 4×4×4 k-mesh, bands at 2 k-points): 26 s on 16 vCPUs (AMD EPYC).", "Our DFT code, r²SCAN single point with band energies (10 atoms, 108 k-points, bands at 4 k-points): 4 s on 4 vCPUs (AMD EPYC 9R45).", "Our DFT code, r²SCAN DFPT Γ-point phonons, permittivity and Born charges with their ground state (10 atoms, 100 k-points, 8×8×8 k-mesh for the density and further k-points of its own for the field's response): 2.5 min on 4 vCPUs (Intel Xeon 6975P-C).", "pydefect, finite-size charge corrections, 10 runs: 1 to 2 s each on 4 vCPUs (AMD EPYC), summing to 17 s.", "Its runs, timed or not, include those on the perfect crystal, and any on an element, but not those behind its hull of competing phases."]}}